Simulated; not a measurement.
{"formula": "HfTi3Mn2", "space_group": "P4/mmm", "property": "relaxed structure and formation energy", "method": {"name": "r²SCAN", "program": "dft", "known_error": "On magnetic metals in our tests, it missed measured formation enthalpies by 0.08 eV per atom and volumes by 2% on average. Its competing phases and elements may have used any of our builds. Put on one zero, their energies agreed within 0.13 meV per atom in nine of ten, but about one magnetic run in fifty ended in another state."}, "notes": ["A learned potential took the relaxation's first steps, and DFT finished it. No distortion of lower symmetry was looked for, except any that an order of spins or orbitals brings, so the crystal may be unstable against one.", "The values with spin–orbit coupling rest on a further run, with no atom moved and the spins started along c. All the others leave it out.", "The hull is built from a list of measured and predicted phases of these elements, in the same method. Most of those were relaxed by a learned potential and then loosely by DFT, which in a few left the potential's cell as it was.", "In our tests the cohesive energies of 22 transition metals missed by 0.4 eV per atom on average, and a compound carries its elements' errors in proportion.", "The states at the Fermi level are averaged over about 0.1 eV.", "A label such as Ti1 counts that element's sites, in the structure's order.", "The formation energy is relative to hcp Hf, ω-Ti (lower in r²SCAN than its usual form) and antiferromagnetic δ-Mn (lower in r²SCAN than its usual form).", "Our list of phases has no other structure of this formula, so none was compared.", "r²SCAN can give a metal moments that are too large, or that the real one lacks, and can choose the wrong order."], "values": {"formation_energy_eV_per_atom": -0.024, "energy_above_hull_meV_per_atom": 71, "cohesive_energy_eV_per_atom": 4.5, "band_gap_eV": 0.0, "states_at_fermi_level_per_eV_per_atom": 1.25, "unenhanced_sommerfeld_coefficient_mJ_per_K2_per_mol_of_atoms": 2.95, "density_g_per_cm3": 7.31, "volume_Å3_per_atom": 16.34, "magnetic_order": "ferrimagnetic", "kind_of_order_is_decided_in_this_method": true, "net_moment_μB_per_formula_unit": 2.49, "formation_energy_with_spin_orbit_eV_per_atom": -0.027, "band_gap_with_spin_orbit_eV": 0.0, "states_at_fermi_level_with_spin_orbit_per_eV_per_atom": 1.25, "dimensions_of_bonding": 3, "is_polar": false, "nearest_neighbours_Å": {"Ti–Mn": 2.66, "Hf–Ti": 3.0}, "neighbours": {"Hf": "8 Ti at 3.00 Å and 4 Hf at 3.12 Å", "Ti1": "8 Mn at 2.66 Å and 6 Ti (2 at 3.00 and 4 at 3.12 Å)", "Ti2": "4 Mn at 2.68 Å, 5 Ti (1 at 3.00 and 4 at 3.12 Å) and 4 Hf at 3.00 Å", "Mn": "8 Ti (4 at 2.66 and 4 at 2.68 Å) and 5 Mn (1 at 2.96 and 4 at 3.12 Å)"}, "shortest_distances_of_other_pairs_Å": {"Hf–Mn": 3.54}, "lowest_mixture_of_other_formulas": [{"formula": "HfMn2", "space_group": "P6_3/mmc", "share_of_atoms": 0.5, "formation_energy_eV_per_atom": -0.192, "structure_is_from": "the Materials Project"}, {"formula": "Ti", "share_of_atoms": 0.5}], "energy_above_that_mixture_meV_per_atom": 71}, "structure": {"cell": {"a": 3.124, "c": 10.049}, "sites": [["Hf", "1a", 0, 0, 0], ["Ti", "1d", 0.5, 0.5, 0.5], ["Ti", "2h", 0.5, 0.5, 0.2017], ["Mn", "2g", 0, 0, 0.3527]], "relaxed_in": "r²SCAN", "before_relaxation": {"source": "a calculated one from the Alexandria database", "space_group": "P4/mmm", "cell": {"a": 3.036, "c": 9.979}, "sites": [["Hf", "1a", 0, 0, 0], ["Ti", "1d", 0.5, 0.5, 0.5], ["Ti", "2h", 0.5, 0.5, 0.2129], ["Mn", "2g", 0, 0, 0.3478]]}}, "run_times": {"relaxation_and_ground_state": ["The learned potential PET-OMat, first guess at the structure, which DFT may not use (6 atoms): 11 s on 4 vCPUs (AMD EPYC).", "r²SCAN single point (6 atoms, 128 k-points, spin-polarised): 23 s on 4 vCPUs (AMD EPYC).", "r²SCAN single point (12 atoms, 256 k-points, spin-polarised, light settings): 6.0 min on 16 vCPUs (AMD EPYC).", "r²SCAN relaxation, 2 runs (spin-polarised): 16 s (6 atoms, 432 k-points, 8 steps) and 27 s (12 atoms, 196 k-points, 7 steps) on 16 vCPUs (AMD EPYC).", "r²SCAN relaxation (6 atoms, 392 k-points, 7 steps): 22 s on 4 vCPUs (AMD EPYC).", "r²SCAN single point, 12 runs: from 6 s (6 atoms, 486 k-points, light settings) to 49 s (12 atoms, 256 k-points, spin-polarised, light settings) on 4 vCPUs (AMD EPYC), summing to 4.2 min.", "r²SCAN single point, 6 runs (12 atoms, spin-polarised): from 13 s to 26 s (both of those: 256 k-points, light settings) on 16 vCPUs (AMD EPYC), summing to 2.0 min.", "r²SCAN relaxation, 2 runs (12 atoms, 196 k-points, spin-polarised, 10 steps): 1.9 min each on 16 vCPUs (AMD EPYC).", "r²SCAN single point with band energies (6 atoms, 864 k-points, bands at 207 k-points, spin-polarised): 14 s on 16 vCPUs (AMD EPYC).", "r²SCAN single point with density of states (6 atoms, 243 k-points, 1,944-point k-mesh for the density of states, spin-polarised): 19 s on 4 vCPUs (AMD EPYC).", "r²SCAN+SOC single point with density of states (6 atoms, 243 k-points, 1,944-point k-mesh for the density of states): 21 s on 16 vCPUs (AMD EPYC).", "Together these used 3.9 vCPU-hours."]}}